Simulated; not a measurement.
{"formula": "NdCoGa", "space_group": "Pnma", "property": "magnetic ground state among collinear orders", "method": {"name": "r²SCAN", "program": "our DFT code", "known_error": "On metals of V to Ni other than oxides and halides in our tests, it told rightly whether a magnet has a net moment or is an antiferromagnet in 82 of 96, made strong magnets' net moments 14% too large on average, and gave moments to 13 of 22 that have no magnetic order. Its competing phases and elements may have used one too. Put on one zero, their energies agreed within 0.13 meV per atom in nine of ten, but about one magnetic run in fifty ended in another state."}, "notes": ["The moments are spins alone, and a site's is that within a sphere whose radius is about 0.4 of its atom's shortest bond.", "Nd is calculated as trivalent, with its 4f electrons held in the core, so their moment and levels are left out. Its PAW file is pslibrary's, regenerated with an added f projector that was set by agreement with VASP.", "r²SCAN puts the magnetic metals Cr, Fe and Co too low in energy beside many of their compounds, so one that has been made can seem unstable, most of all where that element is among its competing phases.", "r²SCAN can give a metal moments that are too large, or that the real one lacks, and can choose the wrong order."], "caution": "Some of these results are doubtful; see the notes after them.", "structure": {"cell": {"a": 7.536, "b": 4.557, "c": 6.794}, "sites": [["Nd", "4c", 0.0352, 0.25, 0.1857], ["Co", "4c", 0.3587, 0.25, 0.9321], ["Ga", "4c", 0.187, 0.25, 0.615]], "relaxed_in": "r²SCAN", "starting_structure": "a calculated one from the Materials Project"}, "values": {"magnetic_order_without_4f_moments": "antiferromagnetic", "kind_of_order_is_decided_in_this_method": true, "net_moment_without_4f_moments_μB_per_formula_unit": 0.0, "site_moments_without_4f_moments_μB": {"Nd": [0.03, -0.03], "Co": [1.54, -1.54]}, "list_of_orders": [{"order": "the ground state's order (spins opposed in half of the Co–Co pairs at 3.29 Å, half at 4.40 Å, all at 4.49 Å and all at 5.78 Å)", "energy_meV_per_magnetic_atom": -48}, {"order": "spins opposed in half of the Co–Co pairs at 3.29 Å, half at 4.40 Å, all at 4.49 Å and none at 5.78 Å", "energy_meV_per_magnetic_atom": -48}, {"order": "spins opposed in none of the Co–Co pairs at 3.29 Å, all at 4.40 Å, all at 4.49 Å and all at 5.78 Å", "energy_meV_per_magnetic_atom": -42}, {"order": "spins opposed in half of the Co–Co pairs at 3.29 Å, half at 4.40 Å, half at 4.49 Å and half at 5.78 Å", "energy_meV_per_magnetic_atom": -37}, {"order": "spins opposed in all of the Co–Co pairs at 3.29 Å, none at 4.40 Å, all at 4.49 Å and all at 5.78 Å", "energy_meV_per_magnetic_atom": -15.3}, {"order": "parallel spins", "energy_meV_per_magnetic_atom": 0}]}, "ground_state": {"method": "r²SCAN", "program": "our DFT code", "energy_above_hull_meV_per_atom": 75}, "notes_on_the_results": {"notes": ["By their coarse meshes of k-points, the list's energies can be several meV off.", "The crystal's relaxation moved far from the starting structure.", "Spins are opposed in half of the Co–Co pairs at 3.25 Å and in half at 4.41 Å. The spins form alternating (210) layers, 2.9 Å apart.", "This is the lowest state found from 19 collinear starts. The list's distances and energies, per Co, are from rougher runs with fewer k-points, on the structure relaxed from parallel spins. With the two compared states relaxed and with the full k-points, this state lies 56 meV per Co below parallel spins. The list leaves out further states, from −34 up.", "By our own fit to the orders' energies, the couplings compete. So a non-collinear order, which this search leaves out, may be lower.", "In its magnetic order, a distortion shifts atoms by up to 0.01 Å, which is averaged out in the structure that is given."]}}